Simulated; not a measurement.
{"formula": "KBi2CuS4", "space_group": "Cmc2_1", "property": "point defect", "of": {"defect": "interstitial S"}, "method": {"name": "HSE06 supercell at one k-point, with the atoms held where r²SCAN left them after a search in PBEsol, and corrected for its size", "program": "VASP 6.6.1, with our DFT code for the band gap and the permittivities, and pydefect 0.10.1 for the correction"}, "notes": ["Only its likeliest places were calculated, so a lower one may have been missed. Only the nearest neighbours are listed, so longer bonds may be left out.", "The remaining notes are on the crystal's structure and ground state.", "The ground state's two gaps alone don't show whether spin–orbit coupling has inverted the bands.", "r²SCAN puts Cu's and Ag's filled d levels too high, so such a compound's gap is typically 0.6 to 1.1 eV too narrow, and can close.", "With spin–orbit coupling a gap in r²SCAN is usually too narrow, unless the bands are inverted, so it needn't be nearer the real one than the gap without."], "caution": "Some of these results are doubtful; see the notes after them.", "values": {"host_band_gap_eV": 1.5, "stable_charges": [0, -2], "further_charges_may_be_stable": true, "transition_levels": [{"charges": "0/-2", "above_valence_band_eV": 1.32, "below_conduction_band_eV": 0.18}]}, "structure": {"cell": {"a": 4.022, "b": 13.821, "c": 14.33}, "sites": [["K", "4a", 0, 0.1112, 0], ["Bi", "4a", 0, 0.3493, 0.2098], ["Bi", "4a", 0, 0.3817, 0.827], ["Cu", "4a", 0, 0.1486, 0.5262], ["S", "4a", 0, 0.0158, 0.78], ["S", "4a", 0, 0.2546, 0.373], ["S", "4a", 0, 0.2671, 0.6431], ["S", "4a", 0, 0.4289, 0.0065]], "relaxed_in": "r²SCAN", "starting_structure": "a measured one from the Crystallography Open Database"}, "ground_state": {"method": "r²SCAN", "program": "our DFT code", "energy_above_hull_meV_per_atom": 1, "magnetic_order": "none"}, "notes_on_the_results": {"notes": ["Charges from 0 to −2 were calculated, in a supercell of 80 atoms whose images lie 12.2 Å apart. There, at one mean-value k-point, away from Γ, VASP relaxed nine defect structures with PBEsol, and then, with r²SCAN, the best at each charge that the defect held. A relaxation stops, often at its first step in the second functional, once it is predicted to gain under 4 meV more in the first or 8 meV in the second, and that gain is counted. One that runs out of steps may have up to 50 meV left. The size correction (after Kumagai and Oba) uses a static permittivity of 30 to over 200 by axis.", "VASP then ran HSE06 on three of the defect's structures and on the perfect cell, with the atoms held. Those are the states that were stable in r²SCAN or might become so, and the hybrid hasn't tested any other charge. The valence-band top is the perfect cell's highest level, moved by r²SCAN's step from its k-point to the true top, and the gap of 1.5 eV is HSE06's by our DFT code. These values leave out spin–orbit coupling, which narrows the ground state's gap by 0.58 eV.", "As the Fermi level rises through the gap, the defect's charge goes from 0 to −2. (0/−2) lies 1.32 eV above the valence-band top and 0.18 eV below the conduction-band bottom. It takes more than one electron at once (negative U), and there the charge −1 lies 0.62 eV higher. No positive state was found to be stable in the gap.", "Counting from the valence-band top, the study from r²SCAN's energies, in the same gap, has (0/−2) at 1.28 eV.", "At a charge of −2, it has 1 Cu at 2.38 Å, 2 Bi at 2.79 to 2.87 Å and 1 K at 2.95 Å, and one S atom has moved 1.3 Å away from it. At a charge of 0, it has 1 S at 2.08 Å, and one S atom has moved 0.8 Å away from it.", "No run was made at a positive charge, since the search stops where PBEsol shows no level of the defect's own for more holes, so such a state isn't ruled out. That near the conduction-band bottom, and at so high a charge, (0/−2) may not lie in the gap at all, given the error of the correction for the cell's size."], "on_the_method": {"known_error": "This sort of defect wasn't checked systematically, but donors' levels deeper than 0.1 eV were 0.3 eV from measured ones on average, and anion vacancies' 0.5 eV."}}, "run_times": {"this_property": ["Our DFT code, r²SCAN single point (16 atoms, 24 k-points): 19 s on 4 vCPUs (AMD EPYC).", "Our DFT code, HSE06 single point (16 atoms, 40 k-points): 87 s on 32 vCPUs (AMD EPYC).", "Our DFT code, r²SCAN single point with band energies (16 atoms, 54 k-points, bands at 4 k-points): 24 s on 4 vCPUs (AMD EPYC).", "Our DFT code, r²SCAN DFPT Γ-point phonons, permittivity and Born charges with their ground state (16 atoms, 80 k-points, 363-point k-mesh for the density and further k-points of its own for the field's response): 12 s on one H100 GPU.", "Our DFT code, r²SCAN DFPT Γ-point phonons with their ground state (16 atoms, 240 k-points): 2.5 min on 16 vCPUs (AMD EPYC).", "pydefect, finite-size charge corrections, 11 runs: 2 to 4 s each on 4 vCPUs, summing to 32 s.", "Its runs, timed or not, include those on the perfect crystal, and the semilocal search for the defect's structures."]}}